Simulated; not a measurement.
{"formula": "AgTe", "space_group": "Pnma", "property": "the band gap in LAK, TASK, mTASK or HLE17, semilocal stand-ins for a hybrid", "method": {"name": "a meta-GGA made for gaps, starting from the crystal as relaxed in r²SCAN+rVV10", "program": "VASP 6.6.1", "settings": {"functional": "mTASK"}, "run_in": "mTASK", "in_general": "Each meta-GGA is self-consistent on the ground state's structure and magnetic order, without spin–orbit coupling. Against measured gaps, our mean signed errors for s–p semiconductors and for insulators over 4.5 eV were: TASK +0.1 and −0.5 eV, mTASK +0.4 and +0.5, LAK −0.2 and −2.4, HLE17 −0.3 and −1.7, and r²SCAN −0.6 and −2.5. All were low for oxides with empty d shells, and TASK averaged −0.7 in oxides and fluorides. VASP gives the levels, and our own scripts find the band edges. Any check in GPAW calls Libxc through a wrapper of our own for LAK and HLE17, and makes some of its PAW files afresh."}, "values": {"band_gap_in_mTASK_in_eV": 0.75, "excess_of_the_least_direct_gap_over_the_band_gap_in_mTASK_in_eV": 0}, "structure": {"cell": {"a": 19.889, "b": 8.942, "c": 4.656}, "sites": [["Ag", "4c", 0.0579, 0.25, 0.2106], ["Ag", "4c", 0.3457, 0.25, 0.2152], ["Ag", "8d", 0.0688, 0.0039, 0.6088], ["Te", "4c", 0.2402, 0.25, 0.8106], ["Te", "4c", 0.4747, 0.25, 0.7989], ["Te", "8d", 0.1586, 0.0227, 0.069]], "relaxed_in": "r²SCAN+rVV10", "starting_structure": "a measured one from the Crystallography Open Database"}, "notes_on_the_results": {"notes": ["Band gap in mTASK, by VASP, on the structure that r²SCAN+rVV10 gave: 0.75 eV, direct, at Γ.", "Band gap in r²SCAN+rVV10 itself, by our DFT code in the ground state: 0.54 eV, indirect, from a point near k = (0, 0, 0.11) to Γ. Here k is in the reciprocal axes of the conventional cell."]}, "run_times": {"this_calculation": ["VASP, mTASK ground state and band-edge search (32 atoms, 30 k-points): 57 min on 16 vCPUs (AMD EPYC)."]}}